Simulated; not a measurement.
{"formula": "C10H8O4", "space_group": "P-1", "property": "band gap", "method": {"name": "HSE06, without phonons or spin–orbit coupling, but for the values that name the coupling", "program": "dft", "known_error": ""}, "notes": ["Coordinates of k are in the reciprocal axes of the conventional cell."], "values": {"band_gap_eV": 3.37, "gap_type": "indirect", "valence_top_at": "zone-boundary point k = (0, 0, 0.5)", "conduction_bottom_at": "zone-boundary point k = (0.5, 0, 0.5)", "least_direct_gap_eV": 3.42, "least_direct_gap_at": "zone-boundary point k = (0.5, 0, 0.5)", "band_gap_with_spin_orbit_eV": 3.37}, "structure": {"cell": {"a": 6.778, "b": 8.011, "c": 9.022, "alpha": 74.84, "beta": 83.45, "gamma": 64.83}, "sites": [["C", "2i", 0.1777, 0.4162, 0.307], ["C", "2i", 0.1811, 0.3478, 0.1792], ["C", "2i", 0.2004, 0.2988, 0.4531], ["C", "2i", 0.2088, 0.1608, 0.1974], ["C", "2i", 0.2268, 0.1106, 0.4727], ["C", "2i", 0.232, 0.0424, 0.3432], ["C", "2i", 0.254, 0.0103, 0.7783], ["C", "2i", 0.2527, 0.9877, 0.623], ["C", "2i", 0.2898, 0.7952, 0.678], ["C", "2i", 0.2923, 0.8032, 0.8409], ["H", "2i", 0.1584, 0.5611, 0.2916], ["H", "2i", 0.1669, 0.4401, 0.0654], ["H", "2i", 0.1993, 0.3507, 0.5527], ["H", "2i", 0.2139, 0.1084, 0.0971], ["H", "2i", 0.2573, 0.8961, 0.3577], ["H", "2i", 0.3709, 0.5293, 0.6892], ["H", "2i", 0.3763, 0.2744, 0.8063], ["H", "2i", 0.4602, 0.6704, 0.124], ["O", "2i", 0.2323, 0.1385, 0.8372], ["O", "2i", 0.3144, 0.6652, 0.6112], ["O", "2i", 0.3143, 0.6926, 0.9653], ["O", "2i", 0.4679, 0.3456, 0.7818]], "relaxed_in": "r²SCAN+rVV10", "starting_structure": "a measured one from the Crystallography Open Database"}, "ground_state": {"method": "r²SCAN+rVV10", "program": "dft", "energy_above_hull_meV_per_atom": 265, "band_gap_eV": 2.52, "magnetic_order": "none"}, "notes_on_the_results": {"notes": ["Spin–orbit coupling doesn't change the gap in r²SCAN on this structure, and so is taken not to change HSE06's.", "The remaining notes are on the crystal's structure and ground state.", "Its volume ends 6% smaller than in the measured structure from which it began. The calculation leaves out thermal and zero-point expansion.", "Another structure of this formula, one from the Materials Project in space group P-1 too, whose strongest bonds, judged by their lengths, form chains, lies 42 meV per atom below the crystal."]}, "run_times": {"this_property": ["HSE06 single point with band energies (44 atoms, 24 k-points, bands at 4 k-points): 33 s on 32 vCPUs (Intel Xeon).", "r²SCAN single point, 2 runs (44 atoms): 8 s (24 k-points) and 21 s (100 k-points) on 16 vCPUs (Intel Xeon).", "r²SCAN single point with band energies, 3 runs (44 atoms, 24 k-points): from 8 s (bands at 15 k-points) to 19 s (bands at 108 k-points) on 16 vCPUs (Intel Xeon), summing to 41 s.", "r²SCAN+SOC single point with band energies (44 atoms, 24 k-points, with a search for the band edges over many further k-points): 26 s on 16 vCPUs (Intel Xeon).", "Together these used 43 vCPU-minutes.", "Of these, the runs added for a study of the band edges with spin–orbit coupling (methods run: r²SCAN, r²SCAN+SOC) used 26 vCPU-minutes.", "A calculation may also rest on runs that weren't added for it."]}}